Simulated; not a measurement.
{"formula": "NbI5", "space_group": "P-1", "property": "the gap in a hybrid made for molecules, with unscreened exchange at long range", "method": {"name": "a long-range corrected hybrid, starting from the crystal as relaxed in r²SCAN+rVV10", "program": "dft", "settings": {"hybrid": "CAM-B3LYP"}, "run_in": "CAM-B3LYP", "as_run": ["The DFT code calculated the crystal as relaxed in r²SCAN+rVV10, with no atom moved, in CAM-B3LYP, which has 19% exact exchange at short range and 65% at long range, with parameters fitted to molecules."], "in_general": "CAM-B3LYP (Yanai et al., 2004) and LC-ωPBE (Vydrov and Scuseria, 2006) lack a crystal's screening. Spin–orbit coupling and zero-point motion are left out. Allowing for those, in our tests CAM-B3LYP's gaps were 1 to 3 eV too wide in semiconductors and main-group oxides, and LC-ωPBE's 4 to 5, reaching 5 and 7 with partly filled d shells. CAM-B3LYP was within about 1 eV in alkali halides and alkaline-earth fluorides. The DFT code gives the levels and the moments. Our own scripts find the band edges, taking levels between the k-mesh's points from a like hybrid of shorter range.", "caveats": ["Spin–orbit coupling, which is left out, may narrow this gap. In our tests on 207 iodides, pooled over methods from PBE and r²SCAN to hybrids and G₀W₀, it took 0.2 eV off the gap in the median, and up to 0.5."]}, "notes": ["The DFT code calculated the crystal as relaxed in r²SCAN+rVV10, with no atom moved, in CAM-B3LYP, which has 19% exact exchange at short range and 65% at long range, with parameters fitted to molecules."], "values": {"band_gap_by_CAM-B3LYP_in_eV": 3.74}, "structure": {"cell": {"a": 7.031, "b": 7.623, "c": 10.353, "alpha": 108.98, "beta": 90.95, "gamma": 116.28}, "sites": [["Nb", "2i", 0.1069, 0.2231, 0.2236], ["I", "2i", 0.0759, 0.8129, 0.558], ["I", "2i", 0.1272, 0.6113, 0.85], ["I", "2i", 0.2479, 0.1897, 0.9542], ["I", "2i", 0.3167, 0.0052, 0.2507], ["I", "2i", 0.4606, 0.592, 0.3369]], "relaxed_in": "r²SCAN+rVV10", "starting_structure": "a measured one from the Crystallography Open Database"}, "notes_on_the_results": {"notes": ["Band gap (CAM-B3LYP): 3.74 eV, indirect, from Γ to a point near k = (0.33, 0.14, −0.34). The least direct gap is 3.87 eV, at Γ. Spin–orbit coupling, which is left out, may narrow this gap. In our tests on 207 iodides, pooled over methods from PBE and r²SCAN to hybrids and G₀W₀, it took 0.2 eV off the gap in the median, and up to 0.5. r²SCAN+rVV10's own gap is 0.87 eV, and its least direct gap is 0.98 eV. Here k is in the reciprocal axes of the conventional cell."]}, "run_times": {"this_calculation": ["CAM-B3LYP single point (12 atoms, 40 k-points): 2.8 min on 32 vCPUs (AMD EPYC).", "The DFT code, double-range-separated hybrid single point with band energies (12 atoms, 40 k-points, bands at 8 k-points): 4.6 min on 32 vCPUs (AMD EPYC).", "Together these used 3.9 vCPU-hours."]}}